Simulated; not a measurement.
{"kind": "a ferroelectric domain wall in a random alloy", "material": "Al₀.₅₈₃Ga₀.₄₁₇N", "phase": "wurtzite (P6₃mc), whose non-polar parent has flat hexagonal layers. That phase is assumed, and needn't be the stable one, nor switch in practice", "condition": "on its own relaxed lattice", "wall": "180° wall on (11-20), the armchair inversion boundary", "method": "Plane-wave PAW DFT at 0 K, with no applied field and no zero-point energy, in the DFT code, whose builds are named with the runs below. The main method is r²SCAN+rVV10, on whose forces the structures were relaxed. The periodic cell has 240 sites and two walls, and is 23 Å long. It holds one random arrangement (number 1), with the guests spread evenly over the planes, and its lattice is the single domain's, relaxed in the host's shape. The wall's energy is the mean of four walls, from two cells in which the domains have changed places, so that the alloy's local preference for either domain cancels. One wall was then put at four places, 1.6 Å apart, which climbing elastic bands join, with the wall held flat, so that all the rows of atoms in one plane reverse together. A wall that moves row by row meets lower barriers. The learned potential PET-MAD proposed starts and steps. It relaxed 6 shaken copies of each single domain, 11 of each place of the wall and several starting paths for each band, and DFT tried the lowest. A copy of a single domain in which a row had reversed wasn't counted, though in a rich alloy one can be lower. The values in r²SCAN, PBEsol, LDA and HSE06 are single points on the main method's structures, stretched as each one's lattice of the pure host is, which tend to agree better than separate relaxations would. In a rich alloy the pure host's stretch leaves the other methods under stress. The DFT code's energies are on a shifted 2×2×1 k-mesh, at a cutoff of 540 eV (510 in HSE06). Its search for lower electronic states was on for each of those points, which were closed shells, without spin.", "numerical_checks": "One arrangement in a small cell is only a sample. Along one series of AlScN the wall's energy strayed from a smooth trend by up to about 20%. Barriers hold only for the cell that is named, since in AlN eight lone defects' effects on one changed by 100% of their mean size, on average, in a cell of twice the area.", "series": ["The 180° wall on (11-20), the armchair inversion boundary, in AlN alloyed with Ga, in arrangement 1, changing the share of its Al that is replaced", "The 180° wall on (11-20), the armchair inversion boundary, in AlN with about 42% of its Al replaced, in arrangement 1, changing the guests"], "lab_check": "No measured barrier or binding energy was found, nor any directly measured wall energy, so those are unchecked. The main method met five of six marks on walls' structure and gap, which were set beforehand. At GaN's (10-10) wall one domain's Ga layers lie 7.5 pm along c from the other's N layers, against a measured 8 ± 1 (7% less), and the wall expands by 4.7 pm, against 0 ± 4, which is the miss (1.7% of the planes' spacing; Labat et al., doi:10.1021/acsnano.5b03857). That plane is lower than (11-20), as is seen. The gap there is unchanged within 0.4%, where luminescence suggests a fall of 0.55% (arXiv:1607.04036). That met its mark only barely, so small changes of a gap shouldn't be trusted. In GaN with 31% Sc, the steps between facing columns are 2% larger for the metals, and 15% smaller for N, than those imaged in a film that its authors modelled at that share (arXiv:2312.08645).", "wall_energy_mJ_per_m2": {"r²SCAN+rVV10": 343, "r²SCAN": 326, "PBEsol": 329, "LDA": 350, "HSE06": 324}, "mean_barrier_of_the_three_steps_in_both_directions_mJ_per_m2": {"r²SCAN+rVV10": 327, "r²SCAN": 327, "PBEsol": 300, "LDA": 317, "HSE06": 326}, "agreement": "The methods agree on the sign of the wall's energy, and span 7% of the largest value. The methods agree on the sign of the mean barrier to one step of the wall, and span 8% of the largest value.", "frame": "The wall lies in the xy plane, with the domain A above it and B below, and a step moves it upwards, so that B grows. From the non-polar parent, A's cations are shifted against its anions towards +x, and B's towards −x, and at a 90° wall both towards +z as well. A row is a line of atoms along x.", "steps": [{"band": 1, "cations_in_the_rows_that_reverse": {"Al": 5, "Ga": 3}, "barrier_upwards_and_downwards_eV": {"r²SCAN+rVV10": [2.231, 2.258], "r²SCAN": [2.236, 2.264], "PBEsol": [2.056, 2.083], "LDA": [2.136, 2.163], "HSE06": [2.218, 2.246]}}, {"band": 2, "cations_in_the_rows_that_reverse": {"Ga": 4, "Al": 4}, "barrier_upwards_and_downwards_eV": {"r²SCAN+rVV10": [2.228, 2.191], "r²SCAN": [2.235, 2.197], "PBEsol": [2.06, 2.027], "LDA": [2.138, 2.107], "HSE06": [2.225, 2.184]}}, {"band": 3, "cations_in_the_rows_that_reverse": {"Al": 5, "Ga": 3}, "barrier_upwards_and_downwards_eV": {"r²SCAN+rVV10": [2.267, 2.274], "r²SCAN": [2.274, 2.281], "PBEsol": [2.094, 2.1], "LDA": [2.172, 2.177], "HSE06": [2.259, 2.267]}}], "in_r²SCAN+rVV10": {"lattice_Å": {"a": 3.132, "c": 5.066}, "shift_between_the_domains_as_a_share_of_the_pure_host's": 1.043, "wall's_area_in_the_cell_Å2": 109.9, "pure_host's_wall_energy_mJ_per_m2": 299, "bonds_and_charges": {"about": "An ion's neighbours are the counter-ions within 1.27 times the mean of its three shortest bonds.", "in_a_single_domain": {"Al": {"ions_by_number_of_neighbours": {"4": 70}, "shortest_mean_longest_bond_Å": [1.874, 1.891, 1.913], "least_and_most_Bader_charge": [2.5, 2.5]}, "N": {"least_and_most_Bader_charge": [-2.49, -1.68]}, "Ga": {"ions_by_number_of_neighbours": {"4": 50}, "shortest_mean_longest_bond_Å": [1.926, 1.942, 1.965], "least_and_most_Bader_charge": [1.65, 1.67]}}, "within_2.9_Å_of_the_walls": {"Al": {"ions_by_number_of_neighbours": {"4": 38}, "shortest_mean_longest_bond_Å": [1.847, 1.884, 1.928], "least_and_most_Bader_charge": [2.5, 2.5]}, "N": {"least_and_most_Bader_charge": [-2.5, -1.87]}, "Ga": {"ions_by_number_of_neighbours": {"4": 26}, "shortest_mean_longest_bond_Å": [1.894, 1.937, 1.999], "least_and_most_Bader_charge": [1.66, 1.68]}}}}, "gap_on_the_k-mesh,_which_misses_Γ,_in_a_single_domain_and_with_the_walls_eV": {"r²SCAN+rVV10": [4.4, 4.35], "HSE06": [5.24, 5.2]}, "structure_in_r²SCAN+rVV10": {"about": "The atoms within 2.9 Å of the plane where the domains were joined, in Å.", "cell": [[10.132, 0.0, 0.0], [0.0, 10.851, 0.0], [-0.005, 2.711, 23.581]], "atoms": ["Ga -0.279 4.439 -2.378", "Al 2.232 6.225 -2.361", "N 0.343 6.280 -2.365", "N 2.808 4.427 -2.375", "Ga -0.295 9.874 -2.371", "Al 2.244 0.840 -2.370", "N 0.351 0.856 -2.375", "N 2.849 9.915 -2.389", "Ga 4.764 4.442 -2.366", "Al 7.319 6.245 -2.363", "N 5.434 6.261 -2.328", "N 7.909 4.463 -2.345", "Ga 4.789 9.869 -2.378", "Al 7.330 0.830 -2.384", "N 5.443 0.841 -2.416", "N 7.889 9.884 -2.407", "Al -0.264 1.748 -0.840", "Al 2.256 3.505 -0.823", "N 0.355 3.491 -0.832", "N 2.818 1.733 -0.823", "Al -0.281 7.157 -0.828", "Ga 2.280 8.916 -0.847", "N 0.298 8.911 -0.824", "N 2.870 7.097 -0.838", "Ga 4.805 1.736 -0.838", "Al 7.342 3.519 -0.825", "N 5.439 3.523 -0.821", "N 7.954 1.762 -0.882", "Al 4.779 7.162 -0.823", "Ga 7.326 8.918 -0.841", "N 5.337 8.927 -0.790", "N 7.941 7.111 -0.829", "Ga 0.410 9.892 0.837", "Al 2.942 0.814 0.825", "N -0.143 0.863 0.819", "N 2.382 9.901 0.815", "Ga 0.411 4.457 0.845", "Al 2.963 6.205 0.822", "N -0.187 6.268 0.834", "N 2.409 4.430 0.821", "Al 5.468 9.870 0.836", "Ga 8.008 0.824 0.826", "N 4.850 0.766 0.839", "N 7.373 9.887 0.833", "Ga 5.487 4.472 0.861", "Al 8.032 6.209 0.825", "N 4.874 6.278 0.836", "N 7.485 4.432 0.825", "Al 0.440 7.145 2.362", "Ga 2.988 8.951 2.366", "N -0.179 8.916 2.381", "N 2.324 7.128 2.326", "Al 0.440 1.723 2.377", "Al 2.962 3.510 2.360", "N -0.211 3.487 2.387", "N 2.343 1.722 2.368", "Al 5.504 7.151 2.362", "Ga 8.017 8.951 2.380", "N 4.940 8.949 2.389", "N 7.385 7.123 2.328", "Ga 5.491 1.713 2.385", "Al 8.033 3.526 2.368", "N 4.846 3.535 2.414", "N 7.432 1.746 2.416"]}, "run_times": ["r²SCAN+rVV10 relaxation of the unit cell, with starts or steps proposed by the learned potential PET-MAD, and its Berry phases (4 atoms): 26 s on 8 vCPUs (AMD EPYC).", "r²SCAN+rVV10 relaxations and elastic bands of a clean wall in the DFT code, with starts or steps proposed by the learned potential PET-MAD (60 atoms): 322 s on 8 vCPUs (AMD EPYC).", "r²SCAN+rVV10 single points, with a search for lower electronic states (60 atoms): 61 s on 8 vCPUs (AMD EPYC).", "r²SCAN+rVV10 relaxations of the alloy's two single domains, in the DFT code, with starts or steps proposed by the learned potential PET-MAD (240 atoms): 455 s on 16 vCPUs (AMD EPYC).", "r²SCAN+rVV10 relaxations of the alloy with the wall at one place, in the DFT code, with starts or steps proposed by the learned potential PET-MAD, 5 runs (240 atoms): 292 to 459 s each on 16 vCPUs (AMD EPYC, Intel Xeon).", "r²SCAN+rVV10 elastic bands of one step of the wall, in the DFT code, with starts or steps proposed by the learned potential PET-MAD, 3 runs (240 atoms): 1,236 to 1,277 s each on 16 vCPUs (AMD EPYC).", "r²SCAN+rVV10 single points, with a search for lower electronic states (240 atoms): 708 s on 16 vCPUs (AMD EPYC).", "r²SCAN relaxation of the unit cell, with starts or steps proposed by the learned potential PET-MAD, and its Berry phases (4 atoms): 22 s on 8 vCPUs (AMD EPYC).", "r²SCAN single points, with a search for lower electronic states (240 atoms): 529 s on 16 vCPUs (AMD EPYC).", "PBEsol relaxation of the unit cell, with starts or steps proposed by the learned potential PET-MAD, and its Berry phases (4 atoms): 20 s on 8 vCPUs (AMD EPYC).", "PBEsol single points, with a search for lower electronic states (240 atoms): 410 s on 16 vCPUs (AMD EPYC).", "LDA relaxation of the unit cell, with starts or steps proposed by the learned potential PET-MAD, and its Berry phases (4 atoms): 17 s on 8 vCPUs (AMD EPYC).", "LDA single points, with a search for lower electronic states (240 atoms): 415 s on 16 vCPUs (Intel Xeon).", "HSE06 relaxation of the unit cell, with starts or steps proposed by the learned potential PET-MAD (4 atoms): 19 s on 8 vCPUs (AMD EPYC).", "HSE06 single points, with a search for lower electronic states (240 atoms): 180 s on one H200."]}